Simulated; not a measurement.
{"formula": "SrBiSe2F", "space_group": "P4/nmm", "property": "large polarons", "method": {"name": "r²SCAN+rVV10, by Fröhlich's model and Feynman's solution of it, from the band masses, the Born charges and the vibrations at Γ, with the response to a field in r²SCAN", "program": "dft", "known_error": "In our tests on six simple semiconductors and halides, the electrons' coupling lay within 20% of the value that follows from measurements in five (listed by Devreese, arXiv:cond-mat/0004497) and was half of it in CuCl (whose measured phonon we took from memory), and holes, edges of d or f bands and compounds of Pb, Bi or Po weren't tested."}, "notes": ["Spin–orbit coupling is left out. Where an edge is made of the levels of Bi or Se, other than s levels, it can change that carrier's mass severalfold, and the other values change with the mass.", "Masses are in electron masses, at the polar phonons' energy from each band edge, and α is the Fröhlich coupling. The model leaves out short-range forces, which can trap a carrier whatever its α.", "Here k is in the reciprocal vectors of the cell that is given.", "The remaining notes are on the crystal's structure and ground state.", "The ground state's two gaps alone don't show whether spin–orbit coupling has inverted the bands.", "Without spin–orbit coupling, the gap in r²SCAN+rVV10 of a compound of Pb, Bi or Po can be far wider than the real one, as it is in PbTe and Bi₂Te₃.", "With spin–orbit coupling a gap in r²SCAN+rVV10 is usually too narrow, unless the bands are inverted, so it needn't be nearer the real one than the gap without."], "caution": "Some of these results are doubtful; see the notes after them.", "structure": {"origin_choice": 2, "cell": {"a": 4.143, "c": 14.498}, "sites": [["Sr", "2c", 0.25, 0.25, 0.0959], ["Bi", "2c", 0.25, 0.25, 0.6334], ["Se", "2c", 0.25, 0.25, 0.396], ["Se", "2c", 0.25, 0.25, 0.8141], ["F", "2a", 0.75, 0.25, 0]], "relaxed_in": "r²SCAN+rVV10", "starting_structure": "a calculated one, made by putting other elements into a structure from the Materials Project or the Crystallography Open Database and relaxing it with the learned potential PET-OMat"}, "values": {"electron_frohlich_coupling": null, "electron_polaron_binding_meV": null, "electron_polaron_mass_m_e": null, "hole_frohlich_coupling": null, "hole_polaron_binding_meV": null, "hole_polaron_mass_m_e": null, "mean_longitudinal_polar_phonon_meV": null}, "ground_state": {"method": "r²SCAN+rVV10", "program": "dft", "energy_above_hull_meV_per_atom": 7, "magnetic_order": "none"}, "notes_on_the_results": {"notes": ["A vibration at Γ is imaginary, at 33i cm⁻¹, so the crystal would distort. That vibration's kinetic energy is 80% Se and 19% Bi.", "ε∞ is 13.75. What follows is for the undistorted crystal, and leaves out any vibration that stays imaginary with the long wave's own field. By the others, 1/ε∞ − 1/ε₀, as a mean over directions, is 0.0901. The longitudinal polar modes that screen most lie between 6 and 29 meV. One mean stands for them only roughly. Of all this, only ε∞ counts as a value.", "Electrons, at a point near k = (0.47, 0, 0): the conductivity mass is 0.16, and α uses ⟨√m⟩² = 0.20. Summed over the polar modes, α is 1.70, and with a mean phonon of 13 meV the length √(ħ/2mω) is 38.5 Å. The polaron is bound by 22.7 meV, and its mass is 0.22. With the band's anisotropy, the coupling is taken to add to the polaron's mass as α = 1.88 would in a round band. By direction and band, the masses run from about 0.093 to 1.4 or more, so one mass stands for them only roughly. None of these numbers for the electrons counts as a value, since the crystal would distort.", "Holes, at a point near k = (0.48, 0, 0.01): the conductivity mass is 0.20, and α uses ⟨√m⟩² = 0.26. Summed over the polar modes, α is 2.01, and with a mean phonon of 13 meV the length √(ħ/2mω) is 33.9 Å. The polaron is bound by 26.3 meV, and its mass is 0.31. By direction and band, the masses run from about 0.13 to 2.0 or more, so one mass stands for them only roughly. None of these numbers for the holes counts as a value, since the crystal would distort.", "With so narrow a calculated gap, ε∞ and a light band's mass can be far off, and the polarons' values with them."]}, "run_times": {"this_property": ["r²SCAN+rVV10 finite-difference Γ-point phonons with their ground state, 2 runs (10 atoms): 55 s (128 k-points) and 2.2 min (392 k-points) on 16 vCPUs (AMD EPYC).", "r²SCAN DFPT permittivity and Born charges with their ground state (10 atoms, 128 k-points, 1,024-point k-mesh for the density and further k-points of its own for the field's response): 62 s on 16 vCPUs (AMD EPYC).", "r²SCAN+rVV10 single point with band energies, 2 runs (10 atoms, 128 k-points): 10 s (bands at 197 k-points) and 12 s (bands at 99 k-points) on 16 vCPUs (AMD EPYC).", "r²SCAN+rVV10 single point with band energies, 2 runs (10 atoms, 128 k-points, bands at 1 k-point): 12 to 14 s each on 4 vCPUs (AMD EPYC).", "Together these used 74 vCPU-minutes."]}}